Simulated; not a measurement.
{"formula": "PbLaCoSbO6", "space_group": "Pc", "property": "orbital make-up of the electronic states", "method": {"name": "r²SCAN+U (U = 2.3 eV on Co), with Löwdin's projections of the states", "program": "our DFT code", "known_error": "In our tests on eleven compounds of Cr to Ni, VASP's U, which acts on other orbitals than our DFT code's, gave the d states 1 to 9 points more of the valence edge, in one made the lowest empty state another band's, and moved the d states' centre up by up to 0.4 eV and the anion's p down by up to 0.6 in the five where those were compared, while another choice of orbitals often changes a share by 10 to 60% of itself."}, "notes": ["Our DFT code projects the states on free atoms' orbitals, made orthogonal by Löwdin's method, and our own script averages over energy, so counts and shares are approximate.", "A shell's centre is the mean energy of the middle 80% of its filled states, over all its element's atoms, and its marks are the means around their 10% and 90% points. Its count includes its share of the bonds, so a formally empty shell has one too.", "What a shell has below the lowest energy that is counted, as in the 2s bands of N, O and F, is left out, so its count can be short.", "Energies are from the valence-band top, and states are counted down to −12 eV, or −17 for Pb 6s and Sb 5s. A shell may have gaps between its marks, so its centre is a mean and needn't be a level. Weight in a distant band can pull a mark far out, and the centre too.", "The U lowers the filled states of the shell that it acts on and raises the empty ones, so these figures depend on its size.", "The shares of the highest filled and the lowest empty state are means over any states that are degenerate with them. Those within 0.3 eV can differ, since a flatter band nearby can outweigh that state.", "The rest of the states lies in shells that aren't named, such as most elements' outer s, or in no orbital, as between the atoms. Most metals' empty p shells aren't projected on, so their neighbours' counts and shares take in part of that weight.", "The d shell of La is wide enough to take in part of the neighbours' states, so its weight in the filled states can be too high.", "The f shell of La is empty in the free atom, so its count is mixed in from other states, and its weight in the filled states depends much on the projection.", "r²SCAN puts the empty f levels of La too low, so their share of the lowest empty states can be too high.", "These states are calculated without spin–orbit coupling, which would split Pb 6p and Sb 5p.", "The remaining notes are on the crystal's structure and ground state.", "In our tests on oxides, the gap in r²SCAN with a U missed measured ones by 0.5 eV on average, and was about as often too wide as too narrow.", "r²SCAN+U can choose the wrong magnetic order, or give one to a crystal that really has none."], "caution": "The crystal's structure or ground state is in some doubt; see the notes after the results.", "values": {"filled_shells": {"Pb 6s": {"electrons_per_atom": 1.9, "centre_eV": -5.62, "lower_mark_eV": -7.6, "upper_mark_eV": -0.5}, "Pb 6p": {"electrons_per_atom": 0.9, "centre_eV": -3.48, "lower_mark_eV": -5.2, "upper_mark_eV": -1.7}, "La 5d": {"electrons_per_atom": 1.1, "centre_eV": -3.38, "lower_mark_eV": -6.2, "upper_mark_eV": -1.7}, "La 4f": {"electrons_per_atom": 0.2, "centre_eV": -2.44, "lower_mark_eV": -5.2, "upper_mark_eV": -1.0}, "Co 3d": {"electrons_per_atom": 7.2, "centre_eV": -2.76, "lower_mark_eV": -5.2, "upper_mark_eV": -0.5}, "Sb 5s": {"electrons_per_atom": 0.7, "centre_eV": -8.57, "lower_mark_eV": -9.1, "upper_mark_eV": -6.3}, "Sb 5p": {"electrons_per_atom": 1.0, "centre_eV": -5.31, "lower_mark_eV": -6.2, "upper_mark_eV": -3.0}, "O 2p": {"electrons_per_atom": 5.0, "centre_eV": -2.87, "lower_mark_eV": -6.0, "upper_mark_eV": -1.1}}, "shares_within_0.3_eV_of_the_valence_band_top_percent": {"O 2p": 55, "Co 3d": 28, "Pb 6s": 14, "La 5d": 1, "Pb 6p": 1, "the rest": 1}, "shares_within_0.3_eV_of_the_conduction_band_bottom_percent": {"Co 3d": 80, "O 2p": 6, "Sb 5s": 4, "La 4f": 2, "La 5d": 2, "Pb 6p": 1, "the rest": 4}, "shares_of_the_highest_filled_state_percent": {"O 2p": 70, "Pb 6s": 18, "Co 3d": 9, "Pb 6p": 1, "the rest": 2}, "shares_of_the_lowest_empty_state_percent": {"Sb 5s": 27, "O 2p": 21, "Co 3d": 13, "La 4f": 4, "Pb 6s": 3, "La 5d": 1, "the rest": 31}}, "structure": {"cell": {"a": 5.686, "b": 5.712, "c": 9.817, "beta": 125.41}, "sites": [["Pb", "2a", 0, 0.2308, 0], ["La", "2a", 0.4866, 0.29, 0.5015], ["Co", "2a", 0.2456, 0.2443, 0.7515], ["Sb", "2a", 0.7479, 0.2453, 0.2532], ["O", "2a", 0.0024, 0.4831, 0.7923], ["O", "2a", 0.0705, 0.0442, 0.2973], ["O", "2a", 0.4459, 0.4666, 0.2177], ["O", "2a", 0.5074, 0.0344, 0.7103], ["O", "2a", 0.5704, 0.2721, 0.0099], ["O", "2a", 0.9035, 0.2406, 0.4948]], "relaxed_in": "r²SCAN+U (U = 2.3 eV on Co)", "starting_structure": "a calculated one from the Alexandria database"}, "ground_state": {"method": "r²SCAN+U", "program": "our DFT code", "energy_above_hull_meV_per_atom": 13, "magnetic_order": "antiferromagnetic"}, "notes_on_the_results": {"notes": ["The remaining notes are on the crystal's structure and ground state.", "The electrons with a U may settle in several states, and this is the lowest that a search found in this cell."]}, "run_times": {"this_property": ["Our DFT code, r²SCAN+U single point with density of states (40 atoms, 48 k-points, 448-point k-mesh for the density of states, spin-polarised): 3.8 min on 16 vCPUs (AMD EPYC)."]}}